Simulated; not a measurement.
{"formula": "Y2Rh5Zn2In", "space_group": "P4/mbm", "property": "Bader charges", "method": {"name": "r²SCAN, with Bader's analysis of the density", "program": "our DFT code", "known_error": "In our tests on over 100 crystals, our DFT code's and VASP's mean charges of an element differed by 0.01 e in the median, and by about 0.3 e at most, in perchlorates, where our DFT code's match a calculation with all the electrons."}, "notes": ["A Bader charge is not an oxidation state: in a salt it's usually smaller, and in an alloy it also counts how the atoms share the space.", "Our own script averages the atoms' charges, and gives any maximum of the density on a bond between two like atoms of a non-metal or metalloid to those atoms.", "Electrons between the atoms, as in an electride, count as an atom's unless the density has a maximum there."], "structure": {"cell": {"a": 9.594, "c": 3.66}, "sites": [["Y", "4g", 0.1747, 0.6747, 0], ["Rh", "2c", 0, 0.5, 0.5], ["Rh", "8j", 0.0692, 0.2071, 0.5], ["Zn", "4g", 0.377, 0.877, 0], ["In", "2a", 0, 0, 0]], "relaxed_in": "r²SCAN", "starting_structure": "a calculated one from the Alexandria database"}, "values": {"mean_charges_e": {"Y": 1.74, "Rh": -0.82, "Zn": 0.07, "In": 0.48}, "mean_basin_volumes_Å3": {"Y": 14.3, "Rh": 19.8, "Zn": 11.9, "In": 17.0}}, "ground_state": {"method": "r²SCAN", "program": "our DFT code", "energy_above_hull_meV_per_atom": 34, "magnetic_order": "none"}, "run_times": {"this_property": ["Our DFT code, r²SCAN single point with Bader charges (20 atoms, 252 k-points): 26 s on 16 vCPUs (Intel Xeon)."]}}